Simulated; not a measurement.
{"formula": "CaMgCu10", "space_group": "Pmmm", "property": "orbital make-up of the electronic states", "method": {"name": "r²SCAN, with Löwdin's projections of the states", "program": "our DFT code", "known_error": "In our tests on 61 crystals, our DFT code and VASP agreed within 0.05 eV on a centre and 1 point on a share nine times in ten, but another choice of orbitals often changes a share by 10 to 60% of itself, and typically moves a centre by 0.1 eV, or by 0.3 for an early metal's d and 0.7 for a metal's p."}, "notes": ["Our DFT code projects the states on free atoms' orbitals, made orthogonal by Löwdin's method, and our own script averages over energy, so counts and shares are approximate.", "A shell's centre is the mean energy of the middle 80% of its filled states, over all its element's atoms, and its marks are the means around their 10% and 90% points. Its count includes its share of the bonds, so a formally empty shell has one too.", "Energies are from the Fermi level, and states are counted down to −12 eV. A shell may have gaps between its marks, so its centre is a mean and needn't be a level. Weight in a distant band can pull a mark far out, and the centre too.", "Densities of states are of both spins, and are converged to about 5%, except beside narrow peaks and in dips. Those at the Fermi level are averaged over about 0.1 eV, so beside a steep edge they take in its tail.", "The empty d shell of Ca is projected on for the shares, and not for the counts.", "The d shell of Ca is wide enough to take in part of the neighbours' states, so its weight at the Fermi level can be too high."], "caution": "Some of these results are doubtful; see the notes after them.", "structure": {"cell": {"a": 4.031, "b": 4.93, "c": 8.539}, "sites": [["Ca", "1a", 0, 0, 0], ["Mg", "1g", 0, 0.5, 0.5], ["Cu", "1d", 0.5, 0, 0.5], ["Cu", "1f", 0.5, 0.5, 0], ["Cu", "2q", 0, 0, 0.3429], ["Cu", "2r", 0, 0.5, 0.1796], ["Cu", "4v", 0.5, 0.2519, 0.2552]], "relaxed_in": "r²SCAN", "starting_structure": "a calculated one from the Alexandria database"}, "values": {"filled_shells": {"Cu 3d": {"electrons_per_atom": 9.8, "centre_eV": -3.13, "lower_mark_eV": -4.4, "upper_mark_eV": -2.0}}, "states_at_the_fermi_level_per_eV_per_atom": 0.31, "mean_states_per_eV_per_atom_in_ranges_from_the_fermi_level": {"−1.5 to 0 eV": 0.31, "−0.3 to 0 eV": 0.3, "0 to 0.3 eV": 0.32, "0 to 1.5 eV": 0.36}, "shares_at_the_fermi_level_percent": {"Cu 3d": 23, "Ca 3d": 8, "the rest": 68}, "states_at_the_fermi_level_per_eV_per_atom_of_its_element": {"Ca 3d": 0.31, "Cu 3d": 0.087}}, "ground_state": {"method": "r²SCAN", "program": "our DFT code", "energy_above_hull_meV_per_atom": 28, "magnetic_order": "none"}, "notes_on_the_results": {"notes": ["Within 1.5 eV of the Fermi level the density of states, per eV and atom and averaged over about 0.1 eV, is highest (0.44) at +0.85 eV. Within 1.5 eV of the Fermi level it is lowest (0.29) at −0.80 eV.", "The rest of the states lies in shells that aren't named, such as most elements' outer s, or in no orbital, as between the atoms. At the Fermi level it is so large that the named shells are a poor description. Most metals' empty p shells aren't projected on, so their neighbours' counts and shares take in part of that weight."]}, "run_times": {"this_property": ["Our DFT code, r²SCAN single point with density of states, 2 runs (12 atoms, 252 k-points, 1,664-point k-mesh for the density of states): 30 to 35 s each on 16 vCPUs (AMD EPYC).", "Of these, the runs added for the analysis of the shells (methods run: r²SCAN) used 9.3 vCPU-minutes.", "Of these, the runs added for the analysis of the Fermi level (methods run: r²SCAN) used 8.0 vCPU-minutes.", "A calculation may also rest on runs that weren't added for it."]}}